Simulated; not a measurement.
{"formula": "BaFeF4", "space_group": "Cmc2_1", "property": "the electronic and static permittivities, Born charges and optical vibrations at Γ", "method": {"name": "the dielectric response, starting from the crystal as relaxed in revPBE+D3", "program": "our DFT code", "run_in": "revPBE+D3", "as_run": ["Our DFT code calculated the response to a field and the vibrations at Γ by perturbation theory in revPBE+D3, for the relaxed crystal, in its magnetic order and averaged over that order's domains."], "by_quantity": ["birefringence: revPBE+D3, of the electrons alone, at long wavelengths; in size", "refractive index: revPBE+D3, of the electrons alone, at long wavelengths"], "in_general": "Perturbation theory gives the electronic permittivity and, except in most magnets, the Born charges. Where it can't take the ground state's functional, another stands in. Harmonic vibrations give the ions' part. Against measurements, r²SCAN's electronic permittivity was typically 5% off (HSE06's 2%), at worst 31% high or 66% low, and the top frequency 3%. Across 120 crystals, r²SCAN's static permittivity was typically 4% off below 20, and 21% above. Our DFT code gives the electrons' response and force constants. A repeat uses VASP. Our own scripts take slopes where runs give only forces or Berry phases, impose symmetry and sum rules, find the modes, and apply Gonze and Lee's formulas.", "caveats": ["In our tests r²SCAN's ε∞ was 7% above measurement in GaAs, but 29% in Cu₂O, whose band edge has d states."]}, "notes": ["Our DFT code calculated the response to a field and the vibrations at Γ by perturbation theory in revPBE+D3, for the relaxed crystal, in its magnetic order and averaged over that order's domains."], "caution": "Some of these results are doubtful; see the notes after them.", "values": {"electronic_permittivity": 2.71, "static_permittivity": 13.7, "refractive_index": 1.645, "birefringence": 0.082, "lowest_optical_vibration_at_Γ_in_cm⁻¹": 50, "highest_vibration_at_Γ_without_the_longitudinal_shift_in_cm⁻¹": 455, "highest_vibration_at_Γ_with_the_longitudinal_shift_in_cm⁻¹": 489}, "structure": {"cell": {"a": 4.341, "b": 15.138, "c": 5.794}, "sites": [["Ba", "4a", 0, 0.151, 0], ["Fe", "4a", 0, 0.4125, 0.0357], ["F", "4a", 0, 0.0842, 0.5436], ["F", "4a", 0, 0.3028, 0.2365], ["F", "4a", 0, 0.3268, 0.7602], ["F", "4a", 0, 0.4694, 0.3904]], "relaxed_in": "revPBE+D3", "starting_structure": "a measured one from the Crystallography Open Database"}, "notes_on_the_results": {"notes": ["Electronic permittivity ε∞, with the ions held: 2.85 along a, 2.58 along b and 2.69 along c, with a mean of 2.71. Well below the gap and above the vibrations, the mean gives a refractive index of 1.645, and the birefringence is 0.082. In revPBE+D3, whose gaps are usually too narrow, the least direct gap is only 0.63 eV, so the index and the figures that follow from it may be too large. In our tests r²SCAN's ε∞ was 7% above measurement in GaAs, but 29% in Cu₂O, whose band edge has d states.", "Born charges in e, as means over directions: Ba +2.72 (principal values +2.38, +2.86 and +2.92), Fe +2.29, F1 −1.24 (principal values −1.92, −1.02 and −0.77), F2 −1.30 (principal values −1.53, −1.24 and −1.12), F3 −1.29 (principal values −1.58, −1.22 and −1.06), F4 −1.18 (principal values −1.71, −0.96 and −0.88). For a shift and a field along c they are +2.75, +2.22, −0.97, −1.25, −1.50 and −1.25.", "Static permittivity, with the ions free and the cell held: 10.3 along a, 17.7 along b and 12.9 along c, with a mean of 13.7. Of the 10.9 that the ions add to the mean, 3.15 comes from the vibration at 50 cm⁻¹ (kinetic energy 62% Ba and 28% F), 1.54 from that at 191 cm⁻¹ (65% F and 33% Fe) and 1.00 from that at 80 cm⁻¹ (45% F, 34% Ba and 21% Fe). The polar vibrations' mean frequency, weighted by what each adds and taken over inverse squares, is 77 cm⁻¹.", "Optical vibrations at Γ, without the longitudinal shift, run from 50 to 455 cm⁻¹, and number 33. The lowest one's kinetic energy is 62% Ba and 28% F, and the highest one's 89% F and 10% Fe. With the field that a long polar wave brings, the highest frequency in any direction is 489 cm⁻¹, and that vibration's kinetic energy is 73% F and 27% Fe."], "on_the_method": {"caveats": ["In revPBE+D3, whose gaps are usually too narrow, the least direct gap is only 0.63 eV, so the index and the figures that follow from it may be too large."]}}, "run_times": {"this_calculation": ["Our DFT code, revPBE+D3 DFPT Γ-point phonons, permittivity and Born charges with their ground state (24 atoms, 120 k-points, 480-point k-mesh for the field's response in a reduced basis, spin-polarised): 43 min on 32 vCPUs (AMD EPYC)."]}}